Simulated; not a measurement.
{"series": "Capture at the levels of S_N–S_N in wurtzite AlN", "what_changes": "the charge", "about": "These values are gathered from the members' own records, and the series may have further members that aren't given here. A pair of members is compared in the methods that have both. The methods disagree on it if two put it in opposite orders, each by more than any stated margin, and it's otherwise too close to tell if one is within that margin. Signs are counted likewise. A percentage is null where the mean size is within the margin. Agreement between methods doesn't show that they're right.", "quantities": [{"quantity": "the level above the valence band, in eV", "methods_and_checks": ["DFT, in supercells of 120 to 224 sites, with the screened hybrid HSE06, r²SCAN with 1/ε∞ of exact exchange (DD-r²SCAN), the middle-range hybrid HISS and plain r²SCAN. Each has its own band edges and its own curves, along the line between the two charges' minima. A small v is a vacancy. HSE06's levels passed their lab check, missing 55 measured ones, mostly in Si, Ge and GaN, by 0.13 eV on average (10% of the gap), while HISS's and r²SCAN's failed it. HSE06's differences within a host missed by 0.14 eV, nearly their own mean size, its only three in oxides were about 0.4 eV too shallow, and no gate oxide or silicon nitride was checked."], "members": [{"member": "(+2/+1)", "note": "Its own record has further notes.", "HSE06": 4.78, "DD-r²SCAN": 5.29, "HISS": 5.38, "r²SCAN": 4.16}, {"member": "(+1/0)", "note": "Its own record has further notes.", "HSE06": 5.06, "DD-r²SCAN": 5.74, "HISS": 5.7, "r²SCAN": 4.58}], "agreement": {"margin": 0.03, "all methods": {"on_each_member's_sign": {"agree": 2, "disagree": 0}, "on_each_pair's_order": {"disagree": 0}}, "DD-r²SCAN against HSE06": {"on_each_member's_sign": {"agree": 2, "disagree": 0}, "on_each_pair's_order": {"disagree": 0}, "mean_difference": 0.595, "mean_absolute_difference_as_percent_of_the_mean_size": 12.1, "mean_absolute_difference_in_changes_between_members_as_percent_of_their_mean_size": 60.7}, "HISS against HSE06": {"on_each_member's_sign": {"agree": 2, "disagree": 0}, "on_each_pair's_order": {"disagree": 0}, "mean_difference": 0.62, "mean_absolute_difference_as_percent_of_the_mean_size": 12.6, "mean_absolute_difference_in_changes_between_members_as_percent_of_their_mean_size": 14.3}, "r²SCAN against HSE06": {"on_each_member's_sign": {"agree": 2, "disagree": 0}, "on_each_pair's_order": {"disagree": 0}, "mean_difference": -0.55, "mean_absolute_difference_as_percent_of_the_mean_size": 11.2, "mean_absolute_difference_in_changes_between_members_as_percent_of_their_mean_size": 50.0}}}, {"quantity": "the mean of the two charges' relaxation energies, in eV", "methods_and_checks": ["DFT, in supercells of 120 to 224 sites, with the screened hybrid HSE06, r²SCAN with 1/ε∞ of exact exchange (DD-r²SCAN), the middle-range hybrid HISS and plain r²SCAN. Each has its own band edges and its own curves, along the line between the two charges' minima. A small v is a vacancy. These missed their lab check: 20 in HSE06, mostly in GaN, were too large by 0.17 eV on average (53% of their mean), as an offset and not a factor, though changes within a host were good to 28%."], "members": [{"member": "(+2/+1)", "note": "Its own record has further notes. HSE06's, DD-r²SCAN's, HISS's and r²SCAN's rest on an extended curve.", "HSE06": 1.18, "DD-r²SCAN": 1.33, "HISS": 1.34, "r²SCAN": 1.18}, {"member": "(+1/0)", "note": "Its own record has further notes.", "HSE06": 1.07, "DD-r²SCAN": 1.15, "HISS": 1.21, "r²SCAN": 1.01}], "agreement": {"margin": 0.03, "all methods": {"on_each_member's_sign": {"agree": 2, "disagree": 0}, "on_each_pair's_order": {"disagree": 0}}, "DD-r²SCAN against HSE06": {"on_each_member's_sign": {"agree": 2, "disagree": 0}, "on_each_pair's_order": {"disagree": 0}, "mean_difference": 0.115, "mean_absolute_difference_as_percent_of_the_mean_size": 10.2, "mean_absolute_difference_in_changes_between_members_as_percent_of_their_mean_size": 63.6}, "HISS against HSE06": {"on_each_member's_sign": {"agree": 2, "disagree": 0}, "on_each_pair's_order": {"disagree": 0}, "mean_difference": 0.15, "mean_absolute_difference_as_percent_of_the_mean_size": 13.3, "mean_absolute_difference_in_changes_between_members_as_percent_of_their_mean_size": 18.2}, "r²SCAN against HSE06": {"on_each_member's_sign": {"agree": 2, "disagree": 0}, "on_each_pair's_order": {"disagree": 0}, "mean_difference": -0.03, "mean_absolute_difference_as_percent_of_the_mean_size": 2.7, "mean_absolute_difference_in_changes_between_members_as_percent_of_their_mean_size": 54.5}}}, {"quantity": "the classical barrier to capturing an electron, in eV, where the level is in the gap and the curves give one under 2.5", "methods_and_checks": ["DFT, in supercells of 120 to 224 sites, with the screened hybrid HSE06, r²SCAN with 1/ε∞ of exact exchange (DD-r²SCAN), the middle-range hybrid HISS and plain r²SCAN. Each has its own band edges and its own curves, along the line between the two charges' minima. A small v is a vacancy. These missed their lab check: half of 16 in HSE06 were 0.12 to 2.3 eV where the measured activation energy is under 0.09, so a high one doesn't show that the real capture is slow."], "members": [{"member": "(+2/+1)", "note": "Its own record has further notes. HSE06's, DD-r²SCAN's, HISS's and r²SCAN's rest on an extended curve.", "HSE06": 0.02, "DD-r²SCAN": 0.0, "HISS": 0.0, "r²SCAN": 0.02}, {"member": "(+1/0)", "note": "Its own record has further notes.", "HSE06": 0.06, "DD-r²SCAN": 0.01, "HISS": 0.01}]}]}